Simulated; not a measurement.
{"formula": "BaSrCuZn", "space_group": "R3m", "property": "one free layer's structure and bands, and the energy to peel it off the crystal", "method": {"name": "r²SCAN+rVV10", "program": "dft", "known_error": "In our tests its exfoliation energies lay within the wide scatter of measurements for three crystals and 35% under the one measurement for a fourth, and of gapless layers only graphene has been compared, whose work function it put 0.3 eV too low."}, "notes": ["The layer is polar, so its work functions are for its lower face and then its upper one, by the heights in its structure.", "The layer's values leave out spin–orbit coupling.", "The layer was relaxed with about 14 Å of vacuum between its images, keeping its symmetry, and wasn't tested for distortions or unstable vibrations. Its cell is converged to about 0.3% by its stress, with any steps made between relaxations in fixed cells.", "The space group and the ground state are the bulk crystal's, as are the sizes of the errors in the later notes, though their warnings about the method hold for the layer too."], "caution": "Some of these results are doubtful; see the notes after them.", "values": {"exfoliation_energy_meV_per_Å2": 37.2, "exfoliation_energy_meV_per_atom": 157, "exfoliation_energy_from_a_better_stacking_meV_per_Å2": 37.6, "layer_band_gap_eV": 0.0, "layer_states_at_fermi_level_per_eV_per_atom": 0.81, "layer_work_function_eV": [2.79, 2.86], "layer_step_in_vacuum_level_eV": 0.07, "layer_magnetic_order": "none", "layer_thickness_between_outermost_nuclei_Å": 4.08, "layer_strain_when_freed_percent": 0.4, "layer_spacing_in_the_crystal_Å": 8.18, "shortest_contact_between_layers_Å": 4.73}, "structure": {"free_layer": {"layer_group_in_its_standard_setting": "p3m1", "cell": {"a": 4.434, "b": 4.434, "gamma": 120.0}, "columns": ["element", "x", "y", "height_Å"], "atoms": [["Ba", 0.0, 0.0, -2.039], ["Sr", 0.0, 0.0, 2.039], ["Cu", 0.3333, 0.6667, 0.106], ["Zn", 0.6667, 0.3333, 0.1]], "relaxed_in": "r²SCAN+rVV10"}, "bulk_crystal": {"cell": {"a": 4.414, "c": 24.538}, "sites": [["Ba", "3a", 0, 0, 0], ["Sr", "3a", 0, 0, 0.1708], ["Cu", "3a", 0, 0, 0.4227], ["Zn", "3a", 0, 0, 0.7561]], "relaxed_in": "r²SCAN+rVV10", "starting_structure": "a calculated one from the Alexandria database"}}, "ground_state": {"method": "r²SCAN+rVV10", "program": "dft", "energy_above_hull_meV_per_atom": 20, "magnetic_order": "none"}, "notes_on_the_results": {"notes": ["Those differ slightly, which adds to the error of any difference between the runs, and can by itself fail a check.", "By an estimate from runs of rigid layers, the crystal would gain 0.4 meV/Å² by sliding its layers to another stacking.", "The shortest contact between the crystal's layers is Ba–Sr, which may be partly a chemical bond, unlike those in the van der Waals crystals of our tests."]}, "run_times": {"this_property": ["r²SCAN+rVV10 single point, 3 runs (4 atoms, 1,352 k-points): 45 to 57 s each on 4 vCPUs (AMD EPYC), summing to 2.5 min.", "r²SCAN+rVV10 single point (4 atoms, 1,352 k-points): 29 s on 16 vCPUs (AMD EPYC).", "r²SCAN+rVV10 single point, 4 runs (4 atoms, 169 k-points, cell with vacuum): from 26 s to 2.5 min (spin-polarised) on 4 vCPUs (AMD EPYC), summing to 5.7 min.", "r²SCAN+rVV10 relaxation in a fixed cell, 3 runs (4 atoms, 169 k-points, cell with vacuum): from 61 s (3 steps) to 70 s (4 steps) on 4 vCPUs (AMD EPYC), summing to 3.2 min.", "r²SCAN+rVV10 single point with band energies (4 atoms, 169 k-points, bands at 111 k-points, cell with vacuum): 20 s on 16 vCPUs (AMD EPYC).", "Together these used 59 vCPU-minutes."]}}